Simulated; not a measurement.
{"formula": "Ra2U2O7", "space_group": "Imma", "property": "magnetic ground state among collinear orders", "method": {"name": "r²SCAN+U (U = 1 eV on uranium)", "program": "dft", "known_error": "On oxides and halides of Ce and uranium we have tested it on only two measured magnets, which are too few to give its error."}, "notes": ["The moments are spins alone, and a site's is that within a sphere whose radius is about 0.4 of its atom's shortest bond.", "A label such as U1 counts that element's sites, in the structure's order.", "The values with spin–orbit coupling rest on a further run, with no atom moved and the spins started along c. All the others leave it out. A small change in an actinide's spin doesn't show that the coupling matters little.", "Nearly all the compounds of Ra from which the hull is built are copies of like elements' compounds, so a missing competing phase is likelier than usual.", "The moments on uranium are the spins alone, without the orbital moment, which opposes the spin and is usually as large or larger. The real moments on uranium, and their order, may be quite different, or they may vanish.", "In our tests on UO₂, CeO₂ and CeF₃, the gap in r²SCAN+U was about 1 to 3 eV too narrow (against the measured gaps in Chen and Kaltsoyannis, J. Phys. Chem. C 126, 11426, 2022; Lukens et al., Chemical Science, 2023; and Itoh et al., Journal of Luminescence, 2009).", "With spin–orbit coupling a gap in r²SCAN+U is usually too narrow, so it needn't be nearer the real one than the gap without."], "caution": "Some of these results are doubtful; see the notes after them.", "structure": {"cell": {"a": 8.273, "b": 11.455, "c": 8.363}, "sites": [["Ra", "4a", 0, 0, 0], ["Ra", "4c", 0.25, 0.25, 0.25], ["U", "4b", 0, 0, 0.5], ["U", "4d", 0.25, 0.25, 0.75], ["O", "4e", 0, 0.25, 0.84], ["O", "8h", 0, 0.0918, 0.2899], ["O", "16j", 0.2011, 0.1195, 0.5714]], "relaxed_in": "r²SCAN+U (U = 1 eV on uranium)", "starting_structure": "a guess, made by putting other elements into another crystal's structure, with its cell estimated from like compounds, by learned potentials and a fit to DFT's volumes"}, "values": {"magnetic_order": "ferrimagnetic", "kind_of_order_is_decided_in_this_method": true, "net_moment_μB_per_formula_unit": 0.0, "site_moments_μB": {"U1": 0.87, "U2": -0.91, "O1": 0.04, "O2": -0.04}, "with_spin_orbit": {"sizes_of_spin_moments_μB": {"U": 0.82}}, "without_it_on_the_same_k_points": {"sizes_of_spin_moments_μB": {"U": 0.89}}, "list_of_orders": [{"order": "the ground state's order (spins opposed in all of the U1–U2 pairs at 4.10 Å and none of the U2–U2 pairs at 4.14 Å)", "energy_meV_per_magnetic_atom": -3.2}, {"order": "spins opposed in 3/4 of the U1–U2 pairs at 4.10 Å and half of the U2–U2 pairs at 4.14 Å", "energy_meV_per_magnetic_atom": -2.9}, {"order": "spins opposed in half of the U1–U2 pairs at 4.10 Å, all of the U2–U2 pairs at 4.14 Å and all of the U1–U1 pairs at 5.88 Å", "energy_meV_per_magnetic_atom": -2.7}, {"order": "parallel spins", "energy_meV_per_magnetic_atom": 0}]}, "ground_state": {"method": "r²SCAN+U", "program": "dft", "energy_above_hull_meV_per_atom": 0}, "notes_on_the_results": {"notes": ["By their coarse meshes of k-points, the list's energies can be several meV off.", "Spins are opposed in all of the U1–U2 pairs at 4.10 Å and in none of the U2–U2 pairs at 4.14 Å.", "This is the lowest state found from 12 collinear starts. The list's distances and energies, per U, are from rougher runs with fewer k-points, on the structure relaxed from parallel spins. With the full k-points, and relaxed only where that promised a gain, this state lies 3.2 meV per U below parallel spins. Relaxing this order promised next to no gain, so its structure is the one to which the parallel start relaxed. The list leaves out further states, from −2.6 up.", "The electrons with a U may settle in several states, and this is the lowest that a search found in this cell."]}}